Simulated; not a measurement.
{"formula": "Na2AgScCl6", "space_group": "R3", "property": "band gap", "method": {"name": "HSE06, without phonons or spin–orbit coupling, but for the values that name the coupling", "program": "dft"}, "notes": ["Coordinates of k are in the reciprocal axes of the conventional cell."], "values": {"band_gap_eV": 4.58, "gap_type": "indirect", "valence_top_at": "zone-boundary point k = (0.5, 0, 0.5)", "conduction_bottom_at": "zone-boundary point k = (0, 0.5, 1)", "least_direct_gap_eV": 4.7, "least_direct_gap_at": "zone-boundary point k = (0, 0.5, 1)", "band_gap_with_spin_orbit_eV": 4.55}, "structure": {"cell": {"a": 6.76, "c": 17.911}, "sites": [["Na", "3a", 0, 0, 0], ["Na", "3a", 0, 0, 0.4892], ["Ag", "3a", 0, 0, 0.2004], ["Sc", "3a", 0, 0, 0.6898], ["Cl", "9b", 0.0093, 0.3783, 0.4317], ["Cl", "9b", 0.0463, 0.6792, 0.2701]], "relaxed_in": "r²SCAN+rVV10", "starting_structure": "a calculated one from the Alexandria database"}, "ground_state": {"method": "r²SCAN+rVV10", "program": "dft", "energy_above_hull_meV_per_atom": 11, "band_gap_eV": 3.32, "magnetic_order": "none"}, "notes_on_the_results": {"notes": ["The gap with spin–orbit coupling is HSE06's, less the 0.03 eV that the coupling takes from the gap in r²SCAN on this structure."], "on_the_method": {"known_error": "In our tests on ten ionic halides to which it gave 4 to 6 eV, HSE06 was 1.1 to 2.6 eV narrower than the measured band gap."}}, "run_times": {"this_property": ["HSE06 single point with band energies (10 atoms, 3×3×3 k-mesh, bands at 3 k-points): 13 s on 16 vCPUs (Intel Xeon).", "r²SCAN single point, 2 runs (10 atoms): 8 s (50 k-points) and 12 s (196 k-points) on 4 vCPUs.", "r²SCAN single point with band energies, 2 runs (10 atoms, 50 k-points): 12 s (bands at 22 k-points) and 19 s (bands at 42 k-points) on 4 vCPUs (Intel Xeon).", "r²SCAN+SOC single point with band energies (10 atoms, 50 k-points, with a search for the band edges over many further k-points): 20 s on 16 vCPUs (Intel Xeon).", "Together these used 12 vCPU-minutes.", "Of these, the runs added for a study of the band edges with spin–orbit coupling (methods run: r²SCAN, r²SCAN+SOC) used 8.7 vCPU-minutes.", "A calculation may also rest on runs that weren't added for it."]}}